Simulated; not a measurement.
{"formula": "TlAg2InCl6", "space_group": "R3", "property": "Bader charges", "method": {"name": "r²SCAN+rVV10, with Bader's analysis of the density", "program": "our DFT code", "known_error": "In our tests on over 100 crystals, our DFT code's and VASP's mean charges of an element differed by 0.01 e in the median, and by about 0.3 e at most, in perchlorates, where our DFT code's match a calculation with all the electrons."}, "notes": ["A Bader charge is not an oxidation state: in a salt it's usually smaller, and in an alloy it also counts how the atoms share the space.", "Our own script averages the atoms' charges, and gives any maximum of the density on a bond between two like atoms of a non-metal or metalloid to those atoms.", "The values leave out spin–orbit coupling.", "The remaining notes are on the crystal's structure and ground state.", "r²SCAN+rVV10 puts Cu's and Ag's filled d levels too high, so such a compound's gap is typically 1 to 2 eV too narrow, and can close."], "values": {"mean_charges_e": {"Tl": 0.77, "Ag": 0.63, "In": 1.74, "Cl": -0.63}, "mean_basin_volumes_Å3": {"Tl": 30.9, "Ag": 19.6, "In": 13.7, "Cl": 28.8}}, "structure": {"cell": {"a": 6.854, "c": 19.068}, "sites": [["Tl", "3a", 0, 0, 0], ["Ag", "3a", 0, 0, 0.1824], ["Ag", "3a", 0, 0, 0.7113], ["In", "3a", 0, 0, 0.5227], ["Cl", "9b", 0.0138, 0.3159, 0.4499], ["Cl", "9b", 0.0833, 0.7361, 0.2717]], "relaxed_in": "r²SCAN+rVV10", "starting_structure": "a calculated one from the Alexandria database"}, "ground_state": {"method": "r²SCAN+rVV10", "program": "our DFT code", "energy_above_hull_meV_per_atom": 36, "magnetic_order": "none"}, "run_times": {"this_property": ["Our DFT code, r²SCAN+rVV10 single point with Bader charges (10 atoms, 196 k-points): 59 s on 4 vCPUs (Intel Xeon)."]}}